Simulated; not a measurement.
{"series": "H beside As on the Ga site of In₀.₅Ga₀.₅As in a stack of Al₂O₃ on As-terminated In₀.₅Ga₀.₅As(001), by its depth at interface 1, the upper As-terminated (001) face of In₀.₅Ga₀.₅As under Al₂O₃", "what_changes": "its depth, and with it the local bonds and strain, which differ from site to site", "about": "These values are gathered from the members' own records, and the series may have further members that aren't given here. A pair of members is compared in the methods that have both. The methods disagree on it if two put it in opposite orders, each by more than any stated margin, and it's otherwise too close to tell if one is within that margin. Signs are counted likewise. A percentage is null where the mean size is within the margin. Agreement between methods doesn't show that they're right.", "quantities": [{"quantity": "the binding energy against the free atoms or radicals, in eV, with the Fermi level at mid-gap in In₀.₅Ga₀.₅As", "methods_and_checks": ["Plane-wave PAW DFT, with waves that fade out about a cutoff of 510 eV and end at 561, the one k-point (¼, ¼, ¼) and 0.01 eV of Gaussian smearing. The meta-GGA r²SCAN and the screened hybrid HSE06 each relaxed all the atoms, at a fixed lattice. The learned potential PET-MAD proposed the forms. Each defect is in its lowest held charge, and a group such as OH is whole unless a note says otherwise. A layer's band edges are calculated apart, in the same functional on a k-mesh, and lined up by the potential at its inner atoms. They are the bulk material's, and lack a thin layer's confinement, though a monolayer's are those of the lone sheet. A crystal's have r²SCAN's shift from spin–orbit coupling, which nothing else has, and a glass's lie in the tails of its bands. Against 10 measured activation energies of H₂'s reaction with dangling bonds and of the H's loss, with zero-point terms, HSE06 was 0.35 eV off on average (16% of their size). That missed our marks, but beat predicting no change between like cases. The others' mean misses were: HISS 0.36 eV (17%), r²SCAN 0.39 eV (18%). At the Si and Ge of a channel, its barriers counted from H₂ in the gas were on average 0.33 eV too low (21%), and its energies to free an H atom 0.48 eV too high (18%). Some of the measured barriers count from H₂ dissolved in the oxide, which could move that first error by 0.1 eV (6%) either way. Those are all in Si, SiGe, SiC or SiO₂, and no other material's, passivant's or step's energy was checked. r²SCAN's anharmonic X–H stretches were on average 2.6% from 12 measured ones, some of them on free surfaces. That failed our check, as it did no better between like cases than predicting no change. Against 10 measured levels of dangling bonds at Si and SiC under SiO₂, HSE06 was 0.58 eV off on average (28% of the gap). That failed our check, as it did no better between like cases than predicting no change. On Si its +1/0 levels were on average 0.31 eV too low (28%), and its 0/−1 levels 0.13 eV too high (12%). On SiC those of a C adatom over a second-layer C, which may not be the measured centre, were 2.01 eV too high (62%). Against 46 measured levels of main-group defects in bulk crystals, placed in the middle of such stacks' channels, HSE06 gave a value for 43, and was 0.13 eV off on average (7% of the gap). That missed our marks, but beat predicting no change between like cases. Against 24 measured levels of transition metals placed likewise, HSE06 was 0.18 eV off on average (13% of the gap). That passed our check. Against 9 measured levels in insulators, which are less surely assigned, HSE06 gave a value for 7, and was 0.54 eV off on average (8% of the insulator's calculated gap), mostly too low. That missed our marks, but beat predicting no change between like cases. Against 36 measured valence offsets at insulators, HSE06 was 0.73 eV off on average (36% of their size), mostly too low. That missed our marks, but beat predicting no change between like cases. HSE06's isotropic hyperfine couplings were a median of 22% from 9 measured ones. That missed our marks, but beat predicting no change between like cases. For Al₂O₃ on As-terminated In₀.₅Ga₀.₅As(001), the HSE06 barrier for holes from In₀.₅Ga₀.₅As into amorphous Al₂O₃, as a mean over its interfaces, is 1.17 eV (44%) over one laboratory's measurement. For Al₂O₃ on As-terminated In₀.₅Ga₀.₅As(001), the HSE06 barrier for electrons from the valence edge of In₀.₅Ga₀.₅As into amorphous Al₂O₃, as a mean over its interfaces, is 1.76 eV (52%) under the median of 2 laboratories' measurements. On Al₂O₃ on As-terminated In₀.₅Ga₀.₅As(001): Its faces' As was allowed to bond to the film's metal but not to O, which sets a large dipole. Seven As atoms there are threefold. In HSE06 the film's bands, and probably its defects' levels with them, lie 1.7 eV lower against the channel than on a cation-terminated (001) face, and the barrier for electrons is 1.1 eV in place of 2.8. Measured barriers are nearer the latter."], "members": [{"member": "at a depth of 2.3 Å (Ga90, which was bonded to four As)", "note": "At mid-gap HSE06 has the charge 0 when bare, and +1 with the passivant.", "HSE06": 2.46, "HISS": 2.57, "r²SCAN": 2.45}, {"member": "at a depth of 5.5 Å (Ga76, which was bonded to four As)", "note": "At mid-gap HSE06 has the charge 0 when bare, and +1 with the passivant. In HSE06's charge +1 the passivant isn't bonded to As248, as it is in the rest. A level between the two sorts moves the passivant, which may have a barrier.", "HSE06": 2.02, "HISS": 2.08, "r²SCAN": 2.04}, {"member": "at a depth of 8.3 Å (Ga58, which was bonded to four As)", "note": "At mid-gap HSE06 has the charge +1 when bare, and +1 with the passivant. In HSE06's charge +1 the passivant isn't bonded to As248, as it is in the rest. A level between the two sorts moves the passivant, which may have a barrier.", "HSE06": 2.11, "HISS": 2.18, "r²SCAN": 2.13}], "agreement": {"margin": 0.05, "all methods": {"on_each_member's_sign": {"agree": 3, "disagree": 0}, "on_each_pair's_order": {"agree": 3, "disagree": 0}}, "HISS against HSE06": {"on_each_member's_sign": {"agree": 3, "disagree": 0}, "on_each_pair's_order": {"agree": 3, "disagree": 0}, "mean_difference": 0.08, "mean_absolute_difference_as_percent_of_the_mean_size": 3.6, "mean_absolute_difference_in_changes_between_members_as_percent_of_their_mean_size": 11.4}, "r²SCAN against HSE06": {"on_each_member's_sign": {"agree": 3, "disagree": 0}, "on_each_pair's_order": {"agree": 3, "disagree": 0}, "mean_difference": 0.01, "mean_absolute_difference_as_percent_of_the_mean_size": 0.8, "mean_absolute_difference_in_changes_between_members_as_percent_of_their_mean_size": 6.8}}}, {"quantity": "the energy that passivation takes up, in eV, with atoms exchanged with their elements and the Fermi level at mid-gap in In₀.₅Ga₀.₅As", "methods_and_checks": ["Plane-wave PAW DFT, with waves that fade out about a cutoff of 510 eV and end at 561, the one k-point (¼, ¼, ¼) and 0.01 eV of Gaussian smearing. The meta-GGA r²SCAN and the screened hybrid HSE06 each relaxed all the atoms, at a fixed lattice. The learned potential PET-MAD proposed the forms. Each defect is in its lowest held charge, and a group such as OH is whole unless a note says otherwise. A layer's band edges are calculated apart, in the same functional on a k-mesh, and lined up by the potential at its inner atoms. They are the bulk material's, and lack a thin layer's confinement, though a monolayer's are those of the lone sheet. A crystal's have r²SCAN's shift from spin–orbit coupling, which nothing else has, and a glass's lie in the tails of its bands. Against 10 measured activation energies of H₂'s reaction with dangling bonds and of the H's loss, with zero-point terms, HSE06 was 0.35 eV off on average (16% of their size). That missed our marks, but beat predicting no change between like cases. The others' mean misses were: HISS 0.36 eV (17%), r²SCAN 0.39 eV (18%). At the Si and Ge of a channel, its barriers counted from H₂ in the gas were on average 0.33 eV too low (21%), and its energies to free an H atom 0.48 eV too high (18%). Some of the measured barriers count from H₂ dissolved in the oxide, which could move that first error by 0.1 eV (6%) either way. Those are all in Si, SiGe, SiC or SiO₂, and no other material's, passivant's or step's energy was checked. r²SCAN's anharmonic X–H stretches were on average 2.6% from 12 measured ones, some of them on free surfaces. That failed our check, as it did no better between like cases than predicting no change. Against 10 measured levels of dangling bonds at Si and SiC under SiO₂, HSE06 was 0.58 eV off on average (28% of the gap). That failed our check, as it did no better between like cases than predicting no change. On Si its +1/0 levels were on average 0.31 eV too low (28%), and its 0/−1 levels 0.13 eV too high (12%). On SiC those of a C adatom over a second-layer C, which may not be the measured centre, were 2.01 eV too high (62%). Against 46 measured levels of main-group defects in bulk crystals, placed in the middle of such stacks' channels, HSE06 gave a value for 43, and was 0.13 eV off on average (7% of the gap). That missed our marks, but beat predicting no change between like cases. Against 24 measured levels of transition metals placed likewise, HSE06 was 0.18 eV off on average (13% of the gap). That passed our check. Against 9 measured levels in insulators, which are less surely assigned, HSE06 gave a value for 7, and was 0.54 eV off on average (8% of the insulator's calculated gap), mostly too low. That missed our marks, but beat predicting no change between like cases. Against 36 measured valence offsets at insulators, HSE06 was 0.73 eV off on average (36% of their size), mostly too low. That missed our marks, but beat predicting no change between like cases. HSE06's isotropic hyperfine couplings were a median of 22% from 9 measured ones. That missed our marks, but beat predicting no change between like cases. For Al₂O₃ on As-terminated In₀.₅Ga₀.₅As(001), the HSE06 barrier for holes from In₀.₅Ga₀.₅As into amorphous Al₂O₃, as a mean over its interfaces, is 1.17 eV (44%) over one laboratory's measurement. For Al₂O₃ on As-terminated In₀.₅Ga₀.₅As(001), the HSE06 barrier for electrons from the valence edge of In₀.₅Ga₀.₅As into amorphous Al₂O₃, as a mean over its interfaces, is 1.76 eV (52%) under the median of 2 laboratories' measurements. On Al₂O₃ on As-terminated In₀.₅Ga₀.₅As(001): Its faces' As was allowed to bond to the film's metal but not to O, which sets a large dipole. Seven As atoms there are threefold. In HSE06 the film's bands, and probably its defects' levels with them, lie 1.7 eV lower against the channel than on a cation-terminated (001) face, and the barrier for electrons is 1.1 eV in place of 2.8. Measured barriers are nearer the latter."], "members": [{"member": "at a depth of 2.3 Å (Ga90, which was bonded to four As)", "note": "At mid-gap HSE06 has the charge 0 when bare, and +1 with the passivant.", "HSE06": -0.19, "HISS": -0.31, "r²SCAN": -0.12}, {"member": "at a depth of 5.5 Å (Ga76, which was bonded to four As)", "note": "At mid-gap HSE06 has the charge 0 when bare, and +1 with the passivant. In HSE06's charge +1 the passivant isn't bonded to As248, as it is in the rest. A level between the two sorts moves the passivant, which may have a barrier.", "HSE06": 0.24, "HISS": 0.18, "r²SCAN": 0.3}, {"member": "at a depth of 8.3 Å (Ga58, which was bonded to four As)", "note": "At mid-gap HSE06 has the charge +1 when bare, and +1 with the passivant. In HSE06's charge +1 the passivant isn't bonded to As248, as it is in the rest. A level between the two sorts moves the passivant, which may have a barrier.", "HSE06": 0.16, "HISS": 0.08, "r²SCAN": 0.21}], "agreement": {"margin": 0.05, "all methods": {"on_each_member's_sign": {"agree": 3, "disagree": 0}, "on_each_pair's_order": {"agree": 3, "disagree": 0}}, "HISS against HSE06": {"on_each_member's_sign": {"agree": 3, "disagree": 0}, "on_each_pair's_order": {"agree": 3, "disagree": 0}, "mean_difference": -0.0867, "mean_absolute_difference_as_percent_of_the_mean_size": 44.1, "mean_absolute_difference_in_changes_between_members_as_percent_of_their_mean_size": 14.0}, "r²SCAN against HSE06": {"on_each_member's_sign": {"agree": 3, "disagree": 0}, "on_each_pair's_order": {"agree": 3, "disagree": 0}, "mean_difference": 0.06, "mean_absolute_difference_as_percent_of_the_mean_size": 30.5, "mean_absolute_difference_in_changes_between_members_as_percent_of_their_mean_size": 4.7}}}, {"quantity": "the level +1/0 with the passivant, in eV over the valence edge of In₀.₅Ga₀.₅As", "methods_and_checks": ["Plane-wave PAW DFT, with waves that fade out about a cutoff of 510 eV and end at 561, the one k-point (¼, ¼, ¼) and 0.01 eV of Gaussian smearing. The meta-GGA r²SCAN and the screened hybrid HSE06 each relaxed all the atoms, at a fixed lattice. The learned potential PET-MAD proposed the forms. Each defect is in its lowest held charge, and a group such as OH is whole unless a note says otherwise. A layer's band edges are calculated apart, in the same functional on a k-mesh, and lined up by the potential at its inner atoms. They are the bulk material's, and lack a thin layer's confinement, though a monolayer's are those of the lone sheet. A crystal's have r²SCAN's shift from spin–orbit coupling, which nothing else has, and a glass's lie in the tails of its bands. Against 10 measured activation energies of H₂'s reaction with dangling bonds and of the H's loss, with zero-point terms, HSE06 was 0.35 eV off on average (16% of their size). That missed our marks, but beat predicting no change between like cases. The others' mean misses were: HISS 0.36 eV (17%), r²SCAN 0.39 eV (18%). At the Si and Ge of a channel, its barriers counted from H₂ in the gas were on average 0.33 eV too low (21%), and its energies to free an H atom 0.48 eV too high (18%). Some of the measured barriers count from H₂ dissolved in the oxide, which could move that first error by 0.1 eV (6%) either way. Those are all in Si, SiGe, SiC or SiO₂, and no other material's, passivant's or step's energy was checked. r²SCAN's anharmonic X–H stretches were on average 2.6% from 12 measured ones, some of them on free surfaces. That failed our check, as it did no better between like cases than predicting no change. Against 10 measured levels of dangling bonds at Si and SiC under SiO₂, HSE06 was 0.58 eV off on average (28% of the gap). That failed our check, as it did no better between like cases than predicting no change. On Si its +1/0 levels were on average 0.31 eV too low (28%), and its 0/−1 levels 0.13 eV too high (12%). On SiC those of a C adatom over a second-layer C, which may not be the measured centre, were 2.01 eV too high (62%). Against 46 measured levels of main-group defects in bulk crystals, placed in the middle of such stacks' channels, HSE06 gave a value for 43, and was 0.13 eV off on average (7% of the gap). That missed our marks, but beat predicting no change between like cases. Against 24 measured levels of transition metals placed likewise, HSE06 was 0.18 eV off on average (13% of the gap). That passed our check. Against 9 measured levels in insulators, which are less surely assigned, HSE06 gave a value for 7, and was 0.54 eV off on average (8% of the insulator's calculated gap), mostly too low. That missed our marks, but beat predicting no change between like cases. Against 36 measured valence offsets at insulators, HSE06 was 0.73 eV off on average (36% of their size), mostly too low. That missed our marks, but beat predicting no change between like cases. HSE06's isotropic hyperfine couplings were a median of 22% from 9 measured ones. That missed our marks, but beat predicting no change between like cases. For Al₂O₃ on As-terminated In₀.₅Ga₀.₅As(001), the HSE06 barrier for holes from In₀.₅Ga₀.₅As into amorphous Al₂O₃, as a mean over its interfaces, is 1.17 eV (44%) over one laboratory's measurement. For Al₂O₃ on As-terminated In₀.₅Ga₀.₅As(001), the HSE06 barrier for electrons from the valence edge of In₀.₅Ga₀.₅As into amorphous Al₂O₃, as a mean over its interfaces, is 1.76 eV (52%) under the median of 2 laboratories' measurements. On Al₂O₃ on As-terminated In₀.₅Ga₀.₅As(001): Its faces' As was allowed to bond to the film's metal but not to O, which sets a large dipole. Seven As atoms there are threefold. In HSE06 the film's bands, and probably its defects' levels with them, lie 1.7 eV lower against the channel than on a cation-terminated (001) face, and the barrier for electrons is 1.1 eV in place of 2.8. Measured barriers are nearer the latter."], "members": [{"member": "at a depth of 2.3 Å (Ga90, which was bonded to four As)", "note": "In HSE06 these two charges are never the lowest together.", "HSE06": 0.94, "HISS": 1.19, "TASK": 0.8, "r²SCAN": 0.65}, {"member": "at a depth of 5.5 Å (Ga76, which was bonded to four As)", "note": "In HSE06 these two charges are never the lowest together. In HSE06's charge +1 the passivant isn't bonded to As248, as it is in the rest. A level between the two sorts moves the passivant, which may have a barrier.", "HSE06": 0.66, "HISS": 0.87, "TASK": 0.64, "r²SCAN": 0.42}, {"member": "at a depth of 8.3 Å (Ga58, which was bonded to four As)", "note": "In HSE06 these two charges are never the lowest together. In HSE06's charge +1 the passivant isn't bonded to As248, as it is in the rest. A level between the two sorts moves the passivant, which may have a barrier.", "HSE06": 0.79, "HISS": 1.02, "TASK": 0.72, "r²SCAN": 0.51}], "agreement": {"margin": 0.05, "HISS against HSE06": {"on_each_member's_sign": {"agree": 3, "disagree": 0}, "on_each_pair's_order": {"agree": 3, "disagree": 0}, "mean_difference": 0.23, "mean_absolute_difference_as_percent_of_the_mean_size": 28.9, "mean_absolute_difference_in_changes_between_members_as_percent_of_their_mean_size": 14.3}, "TASK against HSE06": {"on_each_member's_sign": {"agree": 3, "disagree": 0}, "on_each_pair's_order": {"agree": 3, "disagree": 0}, "mean_difference": -0.0767, "mean_absolute_difference_as_percent_of_the_mean_size": 9.6, "mean_absolute_difference_in_changes_between_members_as_percent_of_their_mean_size": 42.9}, "r²SCAN against HSE06": {"on_each_member's_sign": {"agree": 3, "disagree": 0}, "on_each_pair's_order": {"agree": 3, "disagree": 0}, "mean_difference": -0.27, "mean_absolute_difference_as_percent_of_the_mean_size": 33.9, "mean_absolute_difference_in_changes_between_members_as_percent_of_their_mean_size": 17.9}}}, {"quantity": "the level +1/−1 with the passivant, in eV over the valence edge of In₀.₅Ga₀.₅As", "methods_and_checks": ["Plane-wave PAW DFT, with waves that fade out about a cutoff of 510 eV and end at 561, the one k-point (¼, ¼, ¼) and 0.01 eV of Gaussian smearing. The meta-GGA r²SCAN and the screened hybrid HSE06 each relaxed all the atoms, at a fixed lattice. The learned potential PET-MAD proposed the forms. Each defect is in its lowest held charge, and a group such as OH is whole unless a note says otherwise. A layer's band edges are calculated apart, in the same functional on a k-mesh, and lined up by the potential at its inner atoms. They are the bulk material's, and lack a thin layer's confinement, though a monolayer's are those of the lone sheet. A crystal's have r²SCAN's shift from spin–orbit coupling, which nothing else has, and a glass's lie in the tails of its bands. Against 10 measured activation energies of H₂'s reaction with dangling bonds and of the H's loss, with zero-point terms, HSE06 was 0.35 eV off on average (16% of their size). That missed our marks, but beat predicting no change between like cases. The others' mean misses were: HISS 0.36 eV (17%), r²SCAN 0.39 eV (18%). At the Si and Ge of a channel, its barriers counted from H₂ in the gas were on average 0.33 eV too low (21%), and its energies to free an H atom 0.48 eV too high (18%). Some of the measured barriers count from H₂ dissolved in the oxide, which could move that first error by 0.1 eV (6%) either way. Those are all in Si, SiGe, SiC or SiO₂, and no other material's, passivant's or step's energy was checked. r²SCAN's anharmonic X–H stretches were on average 2.6% from 12 measured ones, some of them on free surfaces. That failed our check, as it did no better between like cases than predicting no change. Against 10 measured levels of dangling bonds at Si and SiC under SiO₂, HSE06 was 0.58 eV off on average (28% of the gap). That failed our check, as it did no better between like cases than predicting no change. On Si its +1/0 levels were on average 0.31 eV too low (28%), and its 0/−1 levels 0.13 eV too high (12%). On SiC those of a C adatom over a second-layer C, which may not be the measured centre, were 2.01 eV too high (62%). Against 46 measured levels of main-group defects in bulk crystals, placed in the middle of such stacks' channels, HSE06 gave a value for 43, and was 0.13 eV off on average (7% of the gap). That missed our marks, but beat predicting no change between like cases. Against 24 measured levels of transition metals placed likewise, HSE06 was 0.18 eV off on average (13% of the gap). That passed our check. Against 9 measured levels in insulators, which are less surely assigned, HSE06 gave a value for 7, and was 0.54 eV off on average (8% of the insulator's calculated gap), mostly too low. That missed our marks, but beat predicting no change between like cases. Against 36 measured valence offsets at insulators, HSE06 was 0.73 eV off on average (36% of their size), mostly too low. That missed our marks, but beat predicting no change between like cases. HSE06's isotropic hyperfine couplings were a median of 22% from 9 measured ones. That missed our marks, but beat predicting no change between like cases. For Al₂O₃ on As-terminated In₀.₅Ga₀.₅As(001), the HSE06 barrier for holes from In₀.₅Ga₀.₅As into amorphous Al₂O₃, as a mean over its interfaces, is 1.17 eV (44%) over one laboratory's measurement. For Al₂O₃ on As-terminated In₀.₅Ga₀.₅As(001), the HSE06 barrier for electrons from the valence edge of In₀.₅Ga₀.₅As into amorphous Al₂O₃, as a mean over its interfaces, is 1.76 eV (52%) under the median of 2 laboratories' measurements. On Al₂O₃ on As-terminated In₀.₅Ga₀.₅As(001): Its faces' As was allowed to bond to the film's metal but not to O, which sets a large dipole. Seven As atoms there are threefold. In HSE06 the film's bands, and probably its defects' levels with them, lie 1.7 eV lower against the channel than on a cation-terminated (001) face, and the barrier for electrons is 1.1 eV in place of 2.8. Measured barriers are nearer the latter."], "members": [{"member": "at a depth of 2.3 Å (Ga90, which was bonded to four As)", "HSE06": 0.72, "HISS": 0.94, "TASK": 0.64, "r²SCAN": 0.48}, {"member": "at a depth of 5.5 Å (Ga76, which was bonded to four As)", "note": "In HSE06's charge +1 the passivant isn't bonded to As248, as it is in the rest. A level between the two sorts moves the passivant, which may have a barrier.", "HSE06": 0.62, "HISS": 0.83, "TASK": 0.61, "r²SCAN": 0.39}, {"member": "at a depth of 8.3 Å (Ga58, which was bonded to four As)", "note": "In HSE06's charge +1 the passivant isn't bonded to As248, as it is in the rest. A level between the two sorts moves the passivant, which may have a barrier.", "HSE06": 0.71, "HISS": 0.92, "TASK": 0.69, "r²SCAN": 0.45}], "agreement": {"margin": 0.05, "HISS against HSE06": {"on_each_member's_sign": {"agree": 3, "disagree": 0}, "on_each_pair's_order": {"agree": 2, "disagree": 0, "too_close_to_tell": 1}, "mean_difference": 0.213, "mean_absolute_difference_as_percent_of_the_mean_size": 31.2, "mean_absolute_difference_in_changes_between_members_as_percent_of_their_mean_size": 10.0}, "TASK against HSE06": {"on_each_member's_sign": {"agree": 3, "disagree": 0}, "on_each_pair's_order": {"agree": 1, "disagree": 0, "too_close_to_tell": 2}, "mean_difference": -0.0367, "mean_absolute_difference_as_percent_of_the_mean_size": 5.4, "mean_absolute_difference_in_changes_between_members_as_percent_of_their_mean_size": 70.0}, "r²SCAN against HSE06": {"on_each_member's_sign": {"agree": 3, "disagree": 0}, "on_each_pair's_order": {"agree": 2, "disagree": 0, "too_close_to_tell": 1}, "mean_difference": -0.243, "mean_absolute_difference_as_percent_of_the_mean_size": 35.6, "mean_absolute_difference_in_changes_between_members_as_percent_of_their_mean_size": 30.0}}}, {"quantity": "the level 0/−1 with the passivant, in eV over the valence edge of In₀.₅Ga₀.₅As", "methods_and_checks": ["Plane-wave PAW DFT, with waves that fade out about a cutoff of 510 eV and end at 561, the one k-point (¼, ¼, ¼) and 0.01 eV of Gaussian smearing. The meta-GGA r²SCAN and the screened hybrid HSE06 each relaxed all the atoms, at a fixed lattice. The learned potential PET-MAD proposed the forms. Each defect is in its lowest held charge, and a group such as OH is whole unless a note says otherwise. A layer's band edges are calculated apart, in the same functional on a k-mesh, and lined up by the potential at its inner atoms. They are the bulk material's, and lack a thin layer's confinement, though a monolayer's are those of the lone sheet. A crystal's have r²SCAN's shift from spin–orbit coupling, which nothing else has, and a glass's lie in the tails of its bands. Against 10 measured activation energies of H₂'s reaction with dangling bonds and of the H's loss, with zero-point terms, HSE06 was 0.35 eV off on average (16% of their size). That missed our marks, but beat predicting no change between like cases. The others' mean misses were: HISS 0.36 eV (17%), r²SCAN 0.39 eV (18%). At the Si and Ge of a channel, its barriers counted from H₂ in the gas were on average 0.33 eV too low (21%), and its energies to free an H atom 0.48 eV too high (18%). Some of the measured barriers count from H₂ dissolved in the oxide, which could move that first error by 0.1 eV (6%) either way. Those are all in Si, SiGe, SiC or SiO₂, and no other material's, passivant's or step's energy was checked. r²SCAN's anharmonic X–H stretches were on average 2.6% from 12 measured ones, some of them on free surfaces. That failed our check, as it did no better between like cases than predicting no change. Against 10 measured levels of dangling bonds at Si and SiC under SiO₂, HSE06 was 0.58 eV off on average (28% of the gap). That failed our check, as it did no better between like cases than predicting no change. On Si its +1/0 levels were on average 0.31 eV too low (28%), and its 0/−1 levels 0.13 eV too high (12%). On SiC those of a C adatom over a second-layer C, which may not be the measured centre, were 2.01 eV too high (62%). Against 46 measured levels of main-group defects in bulk crystals, placed in the middle of such stacks' channels, HSE06 gave a value for 43, and was 0.13 eV off on average (7% of the gap). That missed our marks, but beat predicting no change between like cases. Against 24 measured levels of transition metals placed likewise, HSE06 was 0.18 eV off on average (13% of the gap). That passed our check. Against 9 measured levels in insulators, which are less surely assigned, HSE06 gave a value for 7, and was 0.54 eV off on average (8% of the insulator's calculated gap), mostly too low. That missed our marks, but beat predicting no change between like cases. Against 36 measured valence offsets at insulators, HSE06 was 0.73 eV off on average (36% of their size), mostly too low. That missed our marks, but beat predicting no change between like cases. HSE06's isotropic hyperfine couplings were a median of 22% from 9 measured ones. That missed our marks, but beat predicting no change between like cases. For Al₂O₃ on As-terminated In₀.₅Ga₀.₅As(001), the HSE06 barrier for holes from In₀.₅Ga₀.₅As into amorphous Al₂O₃, as a mean over its interfaces, is 1.17 eV (44%) over one laboratory's measurement. For Al₂O₃ on As-terminated In₀.₅Ga₀.₅As(001), the HSE06 barrier for electrons from the valence edge of In₀.₅Ga₀.₅As into amorphous Al₂O₃, as a mean over its interfaces, is 1.76 eV (52%) under the median of 2 laboratories' measurements. On Al₂O₃ on As-terminated In₀.₅Ga₀.₅As(001): Its faces' As was allowed to bond to the film's metal but not to O, which sets a large dipole. Seven As atoms there are threefold. In HSE06 the film's bands, and probably its defects' levels with them, lie 1.7 eV lower against the channel than on a cation-terminated (001) face, and the barrier for electrons is 1.1 eV in place of 2.8. Measured barriers are nearer the latter."], "members": [{"member": "at a depth of 2.3 Å (Ga90, which was bonded to four As)", "note": "In HSE06 these two charges are never the lowest together.", "HSE06": 0.5, "HISS": 0.7, "TASK": 0.48, "r²SCAN": 0.31}, {"member": "at a depth of 5.5 Å (Ga76, which was bonded to four As)", "note": "In HSE06 these two charges are never the lowest together. In HSE06's charge +1 the passivant isn't bonded to As248, as it is in the rest. A level between the two sorts moves the passivant, which may have a barrier.", "HSE06": 0.59, "HISS": 0.8, "TASK": 0.59, "r²SCAN": 0.37}, {"member": "at a depth of 8.3 Å (Ga58, which was bonded to four As)", "note": "In HSE06 these two charges are never the lowest together. In HSE06's charge +1 the passivant isn't bonded to As248, as it is in the rest. A level between the two sorts moves the passivant, which may have a barrier.", "HSE06": 0.63, "HISS": 0.82, "TASK": 0.66, "r²SCAN": 0.4}], "agreement": {"margin": 0.05, "HISS against HSE06": {"on_each_member's_sign": {"agree": 3, "disagree": 0}, "on_each_pair's_order": {"agree": 2, "disagree": 0, "too_close_to_tell": 1}, "mean_difference": 0.2, "mean_absolute_difference_as_percent_of_the_mean_size": 34.9, "mean_absolute_difference_in_changes_between_members_as_percent_of_their_mean_size": 15.4}, "TASK against HSE06": {"on_each_member's_sign": {"agree": 3, "disagree": 0}, "on_each_pair's_order": {"agree": 2, "disagree": 0, "too_close_to_tell": 1}, "mean_difference": 0.00333, "mean_absolute_difference_as_percent_of_the_mean_size": 2.9, "mean_absolute_difference_in_changes_between_members_as_percent_of_their_mean_size": 38.5}, "r²SCAN against HSE06": {"on_each_member's_sign": {"agree": 3, "disagree": 0}, "on_each_pair's_order": {"agree": 2, "disagree": 0, "too_close_to_tell": 1}, "mean_difference": -0.213, "mean_absolute_difference_as_percent_of_the_mean_size": 37.2, "mean_absolute_difference_in_changes_between_members_as_percent_of_their_mean_size": 30.8}}}]}